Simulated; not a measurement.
{"formula": "Ca2Ag3Zn4", "space_group": "Fmmm", "property": "optical response and colour of a metal", "method": {"name": "r²SCAN", "program": "dft", "known_error": "In our tests on 21 metals, its reflectance near 633 nm missed the measured one by 4 percentage points in the median, but by 19 to 28 in copper, TiN and AuAl₂, and in an earlier test by 38 in VN."}, "notes": ["The spectrum is that of independent particles, without local fields or spin–orbit coupling. The free electrons' damping isn't calculated, but taken as 0.1 eV. The transitions between bands are smeared by 0.1 eV, and their lifetimes, which would smooth peaks and dips, are left out.", "A reflectance is a flat surface's at normal incidence, and the colour is that of its mirror reflection in daylight. They and ε are means over polarisations. The film is free-standing and has that mean ε, and the sunlight is AM1.5G. The sphere is far smaller than the wavelength, and a value for a range is a mean over photon energy.", "r²SCAN puts the filled d bands of Ag too high, so any transitions from them begin too low, in a true metal by some tenths of an eV.", "The lowest plasmon is taken as the first energy at which ε₁ rises through zero with an ε₂ under 2, or under 5 if that zero is sharp. The strongest peak of energy loss can lie far higher. Over 8 eV ε₁ often grazes zero, so the plasmon can be many eV wide, and another zero could have counted. Its energy hasn't been tested against measurement."], "structure": {"cell": {"a": 5.402, "b": 9.749, "c": 13.507}, "sites": [["Ca", "8i", 0, 0, 0.3616], ["Ag", "4a", 0, 0, 0], ["Ag", "8e", 0.25, 0.25, 0], ["Zn", "16m", 0, 0.1759, 0.1687]], "relaxed_in": "r²SCAN", "starting_structure": "a calculated one from the Alexandria database"}, "values": {"unscreened_plasma_energy_of_free_electrons_eV": 5.35, "least_unscreened_plasma_energy_over_polarisations_eV": 5.13, "polarisation_of_plasmon_and_onset": "none, as they are those of the mean ε", "lowest_plasmon_eV": 10.04, "interband_onset_eV": null, "reflectance_percent": {"450 nm": 75, "550 nm": 79, "633 nm": 81, "650 nm": 81}, "permittivity_at_633_nm": {"ε1": -20, "ε2": 11}, "interband_ε2": {"0.5 eV": 133, "0.75 eV": 81, "1 eV": 45, "1.25 eV": 29, "1.5 eV": 20, "2 eV": 10, "3 eV": 4.2, "5 eV": 3.4}, "plasmonic_quality_−ε1/ε2_at_633_nm": 1.8, "colour_CIELAB": {"L*": 91, "a*": 0, "b*": 3, "C*": 3}, "sunlight_absorbed_by_an_opaque_piece_percent": 19, "daylight_through_a_10_nm_film_percent": 33, "width_of_hyperbolic_range_eV": 0.0, "absorption_of_a_small_sphere_in_water_um2_per_um3": {"400 to 700 nm": 18, "700 to 1350 nm": 2.4}, "mean_interband_ε2_from_800_to_2500_nm": 56}, "ground_state": {"method": "r²SCAN", "program": "dft", "energy_above_hull_meV_per_atom": 96, "magnetic_order": "none"}, "notes_on_the_results": {"notes": ["The free electrons' plasma energy is 5.35 eV (5.3 along a, 5.1 along b and 5.6 along c). With the transitions between bands, the lowest plasmon lies at 10.04 eV, where the mean ε₁ rises through zero and ε₂, with the free electrons' part, is 0.97.", "The mean ε₂ of the transitions between bands is already over 1 at 0.3 eV, the lowest energy that is looked at, so no onset is given. A clear window, in which it stays under 1 just above the plasmon, is looked for only where the plasmon lies under 5 eV.", "At 633 nm, depending on the polarisation, it reflects 82% along a, 78% along b and 84% along c, a contrast of 6 points.", "Between 0.5 and 5 eV, a small sphere of it in water absorbs with its most prominent peak at 3.83 eV, where its cross-section for each volume is 142 μm² per μm³ and ε is −3.2 + 2.3i for the polarisation that absorbs most. The sphere's plasmon needs ε₁ near −3.5 and a small ε₂."]}, "run_times": {"this_property": ["r²SCAN single point with independent-particle optics (9 atoms, 384 k-points, 192-point k-mesh for the optics, 125 bands, k·p interpolation between the k-points): 95 s on 4 vCPUs (Intel Xeon)."]}}